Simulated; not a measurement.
{"formula": "CsRbPuBr6", "space_group": "P-31c", "property": "magnetic ground state among collinear orders", "method": {"name": "r²SCAN+rVV10", "program": "dft", "known_error": "On compounds of Ce, Yb and the actinides in our tests, it told rightly whether a magnet has a net moment or is an antiferromagnet in 29 of 41, and gave moments to 30 of 43 that have no magnetic order."}, "notes": ["The moments are spins alone, and a site's is that within a sphere whose radius is about 0.4 of its atom's shortest bond.", "The values with spin–orbit coupling rest on a further run, with no atom moved and the spins started along c. All the others leave it out. A small change in an actinide's spin doesn't show that the coupling matters little.", "A partly filled 5f shell has several states in r²SCAN, and a calculation can end in one that is up to 0.1 eV per atom above the lowest, with another gap and another ranking of the magnetic orders.", "The moments on plutonium are the spins alone, without the orbital moment, which opposes the spin and is usually as large or larger. The real moments on plutonium, and their order, may be quite different, or they may vanish.", "r²SCAN puts the filled 5f levels of plutonium too high and the empty ones too low, so the real gap may be much wider than r²SCAN's, as it was by 1.5 to 2 eV in our tests of three dioxides."], "caution": "Some of these results are doubtful; see the notes after them.", "structure": {"cell": {"a": 8.447, "c": 12.544}, "sites": [["Cs", "2b", 0, 0, 0], ["Rb", "2c", "1/3", "2/3", 0.25], ["Pu", "2d", "2/3", "1/3", 0.25], ["Br", "12i", 0.0595, 0.4027, 0.6252]], "relaxed_in": "r²SCAN+rVV10", "starting_structure": "a calculated one from the Alexandria database"}, "values": {"magnetic_order": "ferromagnetic", "kind_of_order_is_decided_in_this_method": false, "net_moment_μB_per_formula_unit": 4.0, "magnetisation_T": 0.12, "site_moments_μB": {"Pu": 4.0, "Br": -0.03}, "with_spin_orbit": {"sizes_of_spin_moments_μB": {"Pu": 3.81}, "net_spin_moment_μB_per_formula_unit": 3.87}, "without_it_on_the_same_k_points": {"sizes_of_spin_moments_μB": {"Pu": 4.0}, "net_spin_moment_μB_per_formula_unit": 4.0}, "list_of_orders_from_another_structure_or_filling": [{"order": "spins opposed in 1/3 of the Pu–Pu pairs at 7.94 Å", "energy_meV_per_magnetic_atom": -200}, {"order": "spins opposed in all of the Pu–Pu pairs at 7.94 Å", "energy_meV_per_magnetic_atom": -0.5}, {"order": "parallel spins", "energy_meV_per_magnetic_atom": 0}]}, "ground_state": {"method": "r²SCAN+rVV10", "program": "dft", "energy_above_hull_meV_per_atom": 77}, "notes_on_the_results": {"notes": ["A run with spin–orbit coupling can settle in several states, so it was started both afresh and from the saved density of a run without the coupling. The start from the density gives the values with the coupling, since it ended 8 meV per Pu atom below the fresh start, which had a gap of 1.07 eV. These starts can't rule out a still lower state. Each run that read the density was on the DFT code, and its time includes a repeat of the run that saved it.", "By their coarse meshes of k-points, the list's energies can be several meV off.", "The runs in the list of orders had another structure, spin state or filling of the orbitals than the ground state, so their energies don't measure the coupling of its spins.", "The magnetic order is undecided, since the lowest states are too close to rank with confidence. One of them has opposed spins and no net moment, and the values are for another.", "This is the lowest state found from 13 collinear starts. The list's distances and energies, per Pu, are from rougher runs with fewer k-points, on one structure close to the final one. With the two compared states relaxed and with the full k-points, the best other state lies within 0.1 meV per Pu of it.", "Parallel spins gain 128 meV per Pu by a distortion that changes the crystal's symmetry, to which an opposed order led, and the comparison allows for that. Much of that gain may come from another filling of the f orbitals, and not from the atoms' moves.", "A distortion to a lower symmetry strains the crystal by up to 1.1% and shifts atoms by up to 0.04 Å, which is averaged out in the structure that is given."]}}